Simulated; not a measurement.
{"formula": "BaAuGe3", "space_group": "I4mm", "property": "orbital make-up of the electronic states", "method": {"name": "r²SCAN, with Löwdin's projections of the states", "program": "our DFT code", "known_error": "In our tests on 61 crystals, our DFT code and VASP agreed within 0.05 eV on a centre and 1 point on a share nine times in ten, but another choice of orbitals often changes a share by 10 to 60% of itself, and typically moves a centre by 0.1 eV, or by 0.3 for an early metal's d and 0.7 for a metal's p."}, "notes": ["Our DFT code projects the states on free atoms' orbitals, made orthogonal by Löwdin's method, and our own script averages over energy, so counts and shares are approximate.", "A shell's centre is the mean energy of the middle 80% of its filled states, over all its element's atoms, and its marks are the means around their 10% and 90% points. Its count includes its share of the bonds, so a formally empty shell has one too.", "Energies are from the Fermi level, and states are counted down to −12 eV, or −17 for Ba 5p, Ge 4s and Ge 4p. A shell may have gaps between its marks, so its centre is a mean and needn't be a level. Weight in a distant band can pull a mark far out, and the centre too.", "Densities of states are of both spins, and are converged to about 5%, except beside narrow peaks and in dips. Those at the Fermi level are averaged over about 0.1 eV, so beside a steep edge they take in its tail.", "The rest of the states lies in shells that aren't named, such as most elements' outer s, or in no orbital, as between the atoms. Most metals' empty p shells aren't projected on, so their neighbours' counts and shares take in part of that weight.", "The empty d shell of Ba is projected on for the shares, and not for the counts.", "The d shell of Ba is wide enough to take in part of the neighbours' states, so its weight at the Fermi level can be too high.", "These states are calculated without spin–orbit coupling, which would split Au 5d and Ba 5p."], "structure": {"cell": {"a": 4.694, "c": 10.323}, "sites": [["Ba", "2a", 0, 0, 0], ["Au", "2a", 0, 0, 0.3597], ["Ge", "2a", 0, 0, 0.6153], ["Ge", "4b", 0, 0.5, 0.2454]], "relaxed_in": "r²SCAN", "starting_structure": "a calculated one from the Open Quantum Materials Database"}, "values": {"filled_shells": {"Ba 5p": {"electrons_per_atom": 6.0, "centre_eV": -13.81, "lower_mark_eV": -14.0, "upper_mark_eV": -12.6}, "Au 5d": {"electrons_per_atom": 9.6, "centre_eV": -5.33, "lower_mark_eV": -6.5, "upper_mark_eV": -3.8}, "Ge 4s": {"electrons_per_atom": 1.6, "centre_eV": -8.34, "lower_mark_eV": -11.3, "upper_mark_eV": -2.8}, "Ge 4p": {"electrons_per_atom": 2.9, "centre_eV": -3.33, "lower_mark_eV": -8.6, "upper_mark_eV": -0.7}}, "states_at_the_fermi_level_per_eV_per_atom": 0.23, "mean_states_per_eV_per_atom_in_ranges_from_the_fermi_level": {"−1.5 to 0 eV": 0.37, "−0.3 to 0 eV": 0.28, "0 to 0.3 eV": 0.19, "0 to 1.5 eV": 0.29}, "shares_at_the_fermi_level_percent": {"Ge 4p": 66, "Ba 5d": 12, "Ge 4s": 9, "Au 5d": 5, "the rest": 8}, "states_at_the_fermi_level_per_eV_per_atom_of_its_element": {"Ba 5d": 0.14, "Au 5d": 0.06, "Ge 4s": 0.033, "Ge 4p": 0.26}}, "ground_state": {"method": "r²SCAN", "program": "our DFT code", "energy_above_hull_meV_per_atom": 11, "magnetic_order": "none"}, "notes_on_the_results": {"notes": ["Within 1.5 eV of the Fermi level the density of states, per eV and atom and averaged over about 0.1 eV, is highest (0.50) at the lower end of that range. Within 1.5 eV of the Fermi level it is lowest (0.16) at +0.25 eV."]}, "run_times": {"this_property": ["Our DFT code, r²SCAN single point with density of states, 2 runs (5 atoms, 8×8×8 k-mesh, 15×15×15 k-mesh for the density of states): 52 to 58 s each on 4 vCPUs (AMD EPYC).", "Of these, the runs added for the analysis of the shells (methods run: r²SCAN) used 3.5 vCPU-minutes.", "Of these, the runs added for the analysis of the Fermi level (methods run: r²SCAN) used 3.9 vCPU-minutes.", "A calculation may also rest on runs that weren't added for it."]}}